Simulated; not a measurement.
{"formula": "Cd2MnNbO6", "space_group": "C2/m", "property": "relaxed structure and formation energy", "method": {"name": "r²SCAN+U (U = 1.7 eV on Mn)", "program": "dft", "known_error": "On oxides and halides with a U in our tests, it missed measured formation enthalpies by 0.03 eV per atom and volumes by 1% on average. Its competing phases and elements may have used any of our builds. Put on one zero, their energies agreed within 0.13 meV per atom in nine of ten, but about one magnetic run in fifty ended in another state."}, "notes": ["A learned potential took the relaxation's first steps, and DFT finished it. No distortion of lower symmetry was looked for, except any that an order of spins or orbitals brings, so the crystal may be unstable against one.", "The hull is built from a list of measured and predicted phases of these elements, in the same method. Most of those were relaxed by a learned potential and then loosely by DFT, which in a few left the potential's cell as it was.", "The energies of the metals with a U, and of O₂, F₂ and Cl₂, each have a shift that is fitted to measured formation enthalpies.", "A label such as O1 counts that element's sites, in the structure's order.", "The formation energy is relative to hcp Cd, Mn's fitted energy, bcc Nb and O₂'s fitted energy.", "Our list of phases has no other structure of this formula, so none was compared.", "Its gap is called direct or indirect in the zone of the magnetic cell, which is twice as large as the crystal's primitive cell and folds its bands.", "In our tests on oxides, the gap in r²SCAN with a U missed measured ones by 0.5 eV on average, and was about as often too wide as too narrow.", "r²SCAN+U can choose the wrong magnetic order, or give one to a crystal that really has none."], "caution": "Some of these results are doubtful; see the notes after them.", "values": {"formation_energy_eV_per_atom": -2.097, "energy_above_hull_meV_per_atom": 37, "band_gap_eV": 1.29, "gap_is_direct": false, "least_direct_gap_eV": 1.51, "density_g_per_cm3": 6.65, "volume_Å3_per_atom": 11.71, "magnetic_order": "antiferromagnetic", "kind_of_order_is_decided_in_this_method": true, "net_moment_μB_per_formula_unit": 0.0, "dimensions_of_bonding": 3, "is_polar": false, "nearest_neighbours_Å": {"Mn–O": 1.93, "Nb–O": 1.96, "Cd–O": 2.15}, "neighbours": {"Cd": "7 O (5 at 2.15 to 2.38 and 2 at 2.85 Å) [5 more O at 3.15 to 3.25 Å]", "Mn": "6 O (4 at 1.93 and 2 at 2.29 Å) [MnO₆ octahedron, uneven bonds, angles 87 to 93°]", "Nb": "6 O (2 at 1.96 and 4 at 2.01 Å) [NbO₆ octahedron]", "O1": "1 Nb at 1.96 Å, 3 Cd (1 at 2.15 and 2 at 2.85 Å) and 1 Mn at 2.29 Å", "O2": "1 Mn at 1.93 Å, 1 Nb at 2.01 Å (Mn–O–Nb 150°) and 2 Cd at 2.33 and 2.38 Å"}, "shortest_distances_of_other_pairs_Å": {"Cd–Mn": 3.19, "Cd–Nb": 3.25, "Cd–Cd": 3.61, "Mn–Nb": 3.8}, "lowest_mixture_of_other_formulas": [{"formula": "Cd4Nb2O9", "space_group": "P-3c1", "share_of_atoms": 0.5, "formation_energy_eV_per_atom": -2.16, "structure_is_from": "Alexandria"}, {"formula": "CdMn2O4", "space_group": "I4_1/amd", "share_of_atoms": 0.35, "formation_energy_eV_per_atom": -1.851, "structure_is_from": "the Materials Project"}, {"formula": "CdNb2O6", "space_group": "Pbcn", "share_of_atoms": 0.15, "formation_energy_eV_per_atom": -2.706, "structure_is_from": "the Materials Project"}], "energy_above_that_mixture_meV_per_atom": 37}, "structure": {"cell": {"a": 9.594, "b": 5.469, "c": 5.287, "beta": 122.45}, "sites": [["Cd", "4i", 0.2494, 0, 0.776], ["Mn", "2a", 0, 0, 0], ["Nb", "2d", 0, 0.5, 0.5], ["O", "4i", 0.2706, 0, 0.3922], ["O", "8j", 0.0635, 0.2445, 0.8182]], "relaxed_in": "r²SCAN+U (U = 1.7 eV on Mn)", "before_relaxation": {"source": "a calculated one from the Alexandria database", "space_group": "C2/m", "cell": {"a": 9.745, "b": 5.568, "c": 5.359, "beta": 122.35}, "sites": [["Cd", "4i", 0.2494, 0, 0.7772], ["Mn", "2a", 0, 0, 0], ["Nb", "2d", 0, 0.5, 0.5], ["O", "4i", 0.271, 0, 0.3943], ["O", "8j", 0.0644, 0.2444, 0.8188]]}}, "notes_on_the_results": {"notes": ["Through its 7 O, Cd shares edges with 4 Cd, 3 Mn and 3 Nb, and corners with 2 Cd, 1 Mn and 1 Nb. Through its 6 O, Mn shares edges with 6 Cd, and corners with 2 Cd and 6 Nb. Through its 6 O, Nb shares edges with 6 Cd, and corners with 2 Cd and 6 Mn.", "In rougher runs, whose k-points may differ, another magnetic order lies only 1.7 meV per Mn above the one that is given, and has a gap in r²SCAN+U that is about 0.5 eV wider.", "Occupations of the d shells' natural orbitals, out of 1 for each spin, with U = 1.7 eV on Mn: Mn, majority 1.00, 0.99 × 2, 0.98, 0.44 and minority 0.25, 0.14, 0.09, 0.07 × 2.", "The electrons with a U may settle in several states, and this is the lowest that a search found in this cell."]}, "run_times": {"relaxation_and_ground_state": ["The learned potential PET-OMat, first guess at the structure, which DFT may not use (10 atoms): 12 s on 4 vCPUs (AMD EPYC).", "r²SCAN+U single point, 12 runs (spin-polarised): from 8 s (10 atoms, 72 k-points, light settings) to 24 s (20 atoms, 50 k-points, light settings) on 4 vCPUs (Intel Xeon), summing to 3.0 min.", "r²SCAN+U single point, 5 runs (spin-polarised): from 10 s (20 atoms, 48 k-points, light settings) to 23 s (20 atoms, 192 k-points) on 16 vCPUs (Intel Xeon), summing to 83 s.", "r²SCAN+U search for the lowest filling of the orbitals, 2 runs (spin-polarised, light settings): 8 s (10 atoms, 24 k-points) and 9 s (20 atoms, 12 k-points) on 4 vCPUs (Intel Xeon).", "r²SCAN+U relaxation (10 atoms, 72 k-points, spin-polarised, 7 steps): 10 s on 16 vCPUs (Intel Xeon).", "r²SCAN+U single point with band energies, 3 runs (20 atoms, 192 k-points, spin-polarised): from 34 s (bands at 15 k-points) to 46 s (bands at 67 k-points) on 16 vCPUs (Intel Xeon), summing to 2.0 min.", "Together these used 70 vCPU-minutes."]}}